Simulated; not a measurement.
{"formula": "Li2Ti2CoIrSi2", "space_group": "P-4m2", "property": "band gap", "method": {"name": "HSE06, without phonons or spin–orbit coupling, but for the values that name the coupling", "program": "dft", "known_error": "In our tests on eight compounds of Cr, Fe, Co or Ni without moments, HSE06's gap was always wider than the measured one, by 0.5 to 2.3 eV, about as much as it lay above plain r²SCAN's."}, "notes": ["In our tests on eight semiconductors of Ru or Ir, HSE06's gaps were 0.3 eV wider than measured on average, and r²SCAN's were the nearer in six.", "HSE06's band edges were sought on its k-mesh, at points where the ground state's bands lie at or near their edges, and where its own levels pointed to a narrower gap. So a place that symmetry doesn't fix is usually taken from those bands, and is only rough.", "The change that spin–orbit coupling makes to the gap is from HSE06 made self-consistent with it.", "Coordinates of k are in the reciprocal axes of the conventional cell.", "The remaining notes are on the crystal's structure and ground state.", "r²SCAN puts the magnetic metals Cr, Fe and Co too low in energy beside many of their compounds, so one that has been made can seem unstable, most of all where that element is among its competing phases."], "structure": {"cell": {"a": 4.116, "c": 5.864}, "sites": [["Li", "1a", 0, 0, 0], ["Li", "1c", 0.5, 0.5, 0.5], ["Ti", "2g", 0, 0.5, 0.2355], ["Co", "1b", 0.5, 0.5, 0], ["Ir", "1d", 0, 0, 0.5], ["Si", "2g", 0, 0.5, 0.7574]], "relaxed_in": "r²SCAN", "starting_structure": "a calculated one from the Open Quantum Materials Database"}, "values": {"band_gap_eV": 1.75, "gap_type": "indirect", "valence_top_at": "R", "conduction_bottom_at": "near k = (0.43, 0.43, 0)", "least_direct_gap_eV": 2.0, "least_direct_gap_at": "A", "band_gap_with_spin_orbit_eV": 1.72, "least_direct_gap_with_spin_orbit_eV": 1.96}, "ground_state": {"method": "r²SCAN", "program": "dft", "energy_above_hull_meV_per_atom": 10, "band_gap_eV": 1.26, "band_gap_with_spin_orbit_eV": 1.25, "magnetic_order": "none"}, "run_times": {"this_property": ["HSE06 single point with band energies, 2 runs (8 atoms): 12 s (32 k-points, bands at 1 k-point) and 85 s (245 k-points, bands at 5 k-points) on 16 vCPUs (Intel Xeon).", "HSE06+SOC single point with band energies (8 atoms, 32 k-points, bands at 1 k-point): 57 s on 16 vCPUs (Intel Xeon).", "Together these used 41 vCPU-minutes."]}}